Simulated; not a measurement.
{"formula": "Hf3RhAu2Al3", "space_group": "P-62m", "property": "optical response and colour of a metal", "method": {"name": "r²SCAN", "program": "dft", "known_error": "In our tests on 21 metals, its reflectance near 633 nm missed the measured one by 4 percentage points in the median, but by 19 to 28 in copper, TiN and AuAl₂, and in an earlier test by 38 in VN."}, "notes": ["The spectrum is that of independent particles, without local fields or spin–orbit coupling. The free electrons' damping isn't calculated, but taken as 0.1 eV. The transitions between bands are smeared by 0.1 eV, and their lifetimes, which would smooth peaks and dips, are left out.", "A reflectance is a flat surface's at normal incidence, and the colour is that of its mirror reflection in daylight. They and ε are means over polarisations. The film is free-standing and has that mean ε, and the sunlight is AM1.5G. The sphere is far smaller than the wavelength, and a value for a range is a mean over photon energy. The dip is the lowest clear local minimum from 390 to 750 nm, and its place is only rough.", "r²SCAN puts the filled d bands of Au too high, so any transitions from them begin too low, in a true metal by some tenths of an eV.", "The lowest plasmon is taken as the first energy at which ε₁ rises through zero with an ε₂ under 2, or under 5 if that zero is sharp. The strongest peak of energy loss can lie far higher. Over 8 eV ε₁ often grazes zero, so the plasmon can be many eV wide, and another zero could have counted. Its energy hasn't been tested against measurement."], "structure": {"cell": {"a": 6.694, "c": 4.101}, "sites": [["Hf", "3f", 0.4109, 0, 0], ["Rh", "1a", 0, 0, 0], ["Au", "2d", "1/3", "2/3", 0.5], ["Al", "3g", 0.7602, 0, 0.5]], "relaxed_in": "r²SCAN", "starting_structure": "a calculated one from the Open Quantum Materials Database"}, "values": {"unscreened_plasma_energy_of_free_electrons_eV": 3.05, "least_unscreened_plasma_energy_over_polarisations_eV": 2.34, "polarisation_of_plasmon_and_onset": "along c", "lowest_plasmon_eV": 15.91, "interband_onset_eV": null, "reflectance_percent": {"450 nm": 46, "550 nm": 46, "633 nm": 51, "650 nm": 52}, "permittivity_at_633_nm": {"ε1": 1.0, "ε2": 19}, "dip_in_reflectance": {"wavelength_nm": 480, "reflectance_percent": 44}, "interband_ε2": {"0.5 eV": 34, "0.75 eV": 32, "1 eV": 30, "1.25 eV": 27, "1.5 eV": 30, "2 eV": 18, "3 eV": 17, "5 eV": 9.7}, "colour_CIELAB": {"L*": 74, "a*": 5, "b*": 1, "C*": 5}, "sunlight_absorbed_by_an_opaque_piece_percent": 47, "daylight_through_a_10_nm_film_percent": 28, "width_of_hyperbolic_range_eV": 0.0, "absorption_of_a_small_sphere_in_water_um2_per_um3": {"400 to 700 nm": 14, "700 to 1350 nm": 5.1}, "mean_interband_ε2_from_800_to_2500_nm": 31}, "ground_state": {"method": "r²SCAN", "program": "dft", "energy_above_hull_meV_per_atom": 0, "magnetic_order": "none"}, "notes_on_the_results": {"notes": ["The free electrons' plasma energy is 3.05 eV (2.3 across c and 4.1 along c). The plasmon is given for light polarised along c, where the crystal conducts best. That polarisation's ε₁ first rises through zero at 1.01 eV, but with an ε₂ of 21 that is too damped to count as a plasmon. The lowest zero that is sharp, or has little loss, is the plasmon at 15.91 eV.", "Up to 8 eV, the mean ε₂ of the transitions between bands has local peaks of 13 at 3.7 eV and 8.9 at 7.1 eV. For light polarised along c, the ε₂ of the transitions between bands is already over 1 at 0.3 eV, the lowest energy that is looked at, so no onset is given. A clear window, in which it stays under 1 just above the plasmon, is looked for only where the plasmon lies under 5 eV.", "At 633 nm, by axis, ε is 0.76 + 23i across c and 1.5 + 12i along c. Depending on the polarisation, it reflects 55% across c and 43% along c, a contrast of 12 points.", "Between 0.5 and 5 eV, a small sphere of it in water absorbs with its most prominent peak at 3.26 eV, where its cross-section for each volume is 32 μm² per μm³ and ε is 0.46 + 9.1i for the polarisation that absorbs most. By 5 eV that cross-section has risen further, to 48. The sphere's plasmon needs ε₁ near −3.5 and a small ε₂.", "From 0.47 eV to 1.01 eV, ε₁ is negative for one polarisation and positive for another, and that is the widest of several such stretches. But to count as hyperbolic it has to be larger in size than ε₂ in both, and no such range is 0.05 eV wide. Within that stretch it comes nearest at 0.84 eV, where ε is 19 + 34i across c and −20 + 20i along c."]}, "run_times": {"this_property": ["r²SCAN single point with independent-particle optics (9 atoms, 539 k-points, 140 bands, k·p interpolation between the k-points): 2.6 min on 4 vCPUs (Intel Xeon)."]}}